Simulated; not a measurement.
{"formula": "MgAg9Zn2", "space_group": "P4/mmm", "property": "optical response and colour of a metal", "method": {"name": "r²SCAN", "program": "dft", "known_error": "In our tests on 21 metals, its reflectance near 633 nm missed the measured one by 4 percentage points in the median, but by 19 to 28 in copper, TiN and AuAl₂, and in an earlier test by 38 in VN."}, "notes": ["The spectrum is that of independent particles, without local fields or spin–orbit coupling. The free electrons' damping isn't calculated, but taken as 0.1 eV. The transitions between bands are smeared by 0.1 eV, and their lifetimes, which would smooth peaks and dips, are left out.", "A reflectance is a flat surface's at normal incidence, and the colour is that of its mirror reflection in daylight. They and ε are means over polarisations. The film is free-standing and has that mean ε, and the sunlight is AM1.5G. The sphere is far smaller than the wavelength, and a value for a range is a mean over photon energy. The dip is the lowest clear local minimum from 390 to 750 nm, and its place is only rough.", "r²SCAN puts the filled d bands of Ag too high, so any transitions from them begin too low, in a true metal by some tenths of an eV.", "The lowest plasmon is taken as the first energy at which ε₁ rises through zero with an ε₂ under 2, or under 5 if that zero is sharp."], "structure": {"cell": {"a": 4.071, "c": 12.177}, "sites": [["Mg", "1a", 0, 0, 0], ["Ag", "1c", 0.5, 0.5, 0], ["Ag", "2e", 0, 0.5, 0.5], ["Ag", "2h", 0.5, 0.5, 0.3363], ["Ag", "4i", 0, 0.5, 0.1717], ["Zn", "2g", 0, 0, 0.3359]], "relaxed_in": "r²SCAN", "starting_structure": "a calculated one from the Alexandria database"}, "values": {"unscreened_plasma_energy_of_free_electrons_eV": 8.31, "least_unscreened_plasma_energy_over_polarisations_eV": 8.21, "polarisation_of_plasmon_and_onset": "none, as they are those of the mean ε", "lowest_plasmon_eV": null, "interband_onset_eV": null, "reflectance_percent": {"450 nm": 69, "550 nm": 82, "633 nm": 92, "650 nm": 93}, "permittivity_at_633_nm": {"ε1": -16, "ε2": 2.8}, "dip_in_reflectance": {"wavelength_nm": 400, "reflectance_percent": 45}, "interband_ε2": {"0.5 eV": 50, "0.75 eV": 16, "1 eV": 6.7, "1.25 eV": 3.7, "1.5 eV": 2.3, "2 eV": 2.0, "3 eV": 4.6, "5 eV": 3.4}, "plasmonic_quality_−ε1/ε2_at_633_nm": 5.9, "colour_CIELAB": {"L*": 93, "a*": 1, "b*": 13, "C*": 13}, "sunlight_absorbed_by_an_opaque_piece_percent": 13, "daylight_through_a_10_nm_film_percent": 51, "width_of_hyperbolic_range_eV": 0.0, "absorption_of_a_small_sphere_in_water_um2_per_um3": {"400 to 700 nm": 33, "700 to 1350 nm": 0.62}, "mean_interband_ε2_from_800_to_2500_nm": 12}, "ground_state": {"method": "r²SCAN", "program": "dft", "energy_above_hull_meV_per_atom": 12, "magnetic_order": "none"}, "notes_on_the_results": {"notes": ["The free electrons' plasma energy is 8.31 eV (8.4 across c and 8.2 along c). The mean ε₁ first rises through zero at 7.26 eV, but with an ε₂ of 2.1 that is too damped to count as a plasmon. With such a loss a zero counts only if its width is under a fifth of its energy, and this one's width is 6.38 eV. The mean ε has no plasmon up to 23 eV.", "Up to 8 eV, the mean ε₂ of the transitions between bands has a local peak of 6.6 at 3.2 eV. It is already over 1 at 0.3 eV, the lowest energy that is looked at, so no onset is given.", "Between 0.5 and 5 eV, a small sphere of it in water absorbs with its most prominent peak at 2.84 eV, where its cross-section for each volume is 83 μm² per μm³ and ε is −4.1 + 3.5i for the polarisation that absorbs most. By 5 eV that cross-section has risen further, to 115. The sphere's plasmon needs ε₁ near −3.5 and a small ε₂."]}, "run_times": {"this_property": ["r²SCAN single point with independent-particle optics (12 atoms, 288 k-points, 168 bands, k·p interpolation between the k-points): 3.5 min on 4 vCPUs (Intel Xeon)."]}}